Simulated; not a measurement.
{"formula": "La8NiRh2C", "space_group": "P2/m", "property": "relaxed structure and formation energy", "method": {"name": "r²SCAN", "program": "dft", "known_error": "On alloys and other crystals with few anions or none in our tests, it missed measured formation enthalpies by 0.05 eV per atom and volumes by 1.5% on average. Its competing phases and elements may have used any of our builds. Put on one zero, their energies agreed within 0.13 meV per atom in nine of ten, but about one magnetic run in fifty ended in another state."}, "notes": ["A learned potential took the relaxation's first steps, and DFT finished it. No distortion of lower symmetry was looked for, except any that an order of spins or orbitals brings, so the crystal may be unstable against one.", "The hull is built from a list of measured and predicted phases of these elements, in the same method. Most of those were relaxed by a learned potential and then loosely by DFT, which in a few left the potential's cell as it was.", "In our tests the cohesive energies of 22 transition metals missed by 0.4 eV per atom on average, and a compound carries its elements' errors in proportion.", "The states at the Fermi level are averaged over about 0.1 eV.", "A label such as La1 counts that element's sites, in the structure's order.", "Our list of phases has no other structure of this formula, so none was compared."], "structure": {"cell": {"a": 6.624, "b": 8.352, "c": 6.696, "beta": 91.41}, "sites": [["La", "2m", 0.2768, 0, 0.325], ["La", "2n", 0.2661, 0.5, 0.3051], ["La", "4o", 0.2136, 0.2704, 0.8332], ["Ni", "1a", 0, 0, 0], ["Rh", "2l", 0.5, 0.251, 0.5], ["C", "1b", 0, 0.5, 0]], "relaxed_in": "r²SCAN", "before_relaxation": {"source": "a calculated one from the Alexandria database", "space_group": "P2/m", "cell": {"a": 6.618, "b": 8.284, "c": 6.729, "beta": 90.3}, "sites": [["La", "2m", 0.2665, 0, 0.3363], ["La", "2n", 0.2489, 0.5, 0.3132], ["La", "4o", 0.2247, 0.271, 0.844], ["Ni", "1a", 0, 0, 0], ["Rh", "2l", 0.5, 0.2536, 0.5], ["C", "1b", 0, 0.5, 0]]}}, "values": {"formation_energy_eV_per_atom": -0.335, "energy_above_hull_meV_per_atom": 86, "cohesive_energy_eV_per_atom": 4.88, "band_gap_eV": 0.0, "states_at_fermi_level_per_eV_per_atom": 1.1, "unenhanced_sommerfeld_coefficient_mJ_per_K2_per_mol_of_atoms": 2.6, "density_g_per_cm3": 6.22, "volume_Å3_per_atom": 30.86, "magnetic_order": "none", "dimensions_of_bonding": 3, "is_polar": false, "nearest_neighbours_Å": {"La–C": 2.65, "La–Rh": 2.8, "La–Ni": 2.81}, "neighbours": {"La1": "2 Rh at 2.80 Å, 1 Ni at 2.81 Å and 11 La at 3.73 to 4.22 Å", "La2": "1 C at 2.67 Å, 2 Rh at 2.89 Å and 4 La (2 at 3.71 and 2 at 3.81 Å)", "La3": "1 C at 2.65 Å, 1 Ni at 2.90 Å, 1 Rh at 2.97 Å and 10 La at 3.65 to 4.22 Å", "Ni": "6 La (2 at 2.81 and 4 at 2.90 Å) [octahedron, angles 78 to 102°]", "Rh": "6 La (2 at 2.80, 2 at 2.89 and 2 at 2.97 Å) [octahedron, angles 83 to 94°]", "C": "6 La (4 at 2.65 and 2 at 2.67 Å) [CLa₆ octahedron]"}, "lowest_mixture_of_other_formulas": [{"formula": "La7Rh3", "space_group": "P6_3mc", "share_of_atoms": 0.556, "formation_energy_eV_per_atom": -0.572, "structure_is_from": "the Materials Project"}, {"formula": "La7Ni3", "space_group": "P6_3mc", "share_of_atoms": 0.278, "formation_energy_eV_per_atom": -0.2, "structure_is_from": "the Materials Project"}, {"formula": "LaC", "space_group": "P-1", "share_of_atoms": 0.167, "formation_energy_eV_per_atom": -0.287, "structure_is_from": "Alexandria"}], "energy_above_that_mixture_meV_per_atom": 86}, "notes_on_the_results": {"notes": ["The formation energy is relative to double hcp La, ferromagnetic fcc Ni, fcc Rh and graphite.", "No lower state came from starting with parallel or opposed spins."]}, "run_times": {"relaxation_and_ground_state": ["The learned potential PET-OMat, first guess at the structure, which DFT may not use (12 atoms): 10 s on 4 vCPUs (AMD EPYC).", "r²SCAN single point, 2 runs (12 atoms): 15 s (96 k-points, light settings) and 68 s (36 k-points, spin-polarised) on 4 vCPUs (AMD EPYC).", "r²SCAN single point, 19 runs (12 atoms): from 14 s (240 k-points) to 50 s (96 k-points, spin-polarised, light settings) on 16 vCPUs, summing to 8.9 min.", "r²SCAN relaxation (12 atoms, 96 k-points, 6 steps): 18 s on 16 vCPUs (AMD EPYC).", "r²SCAN single point with band energies (12 atoms, 120 k-points, bands at 211 k-points): 19 s on 16 vCPUs (AMD EPYC).", "Together these used 2.6 vCPU-hours."]}}